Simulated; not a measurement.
{"formula": "GdCd4O(BO3)3", "space_group": "Cm", "property": "relaxed structure and ground state", "method": {"name": "PBE0", "program": "dft", "in_general": "The crystal is relaxed with density functional theory in a plane-wave PAW code, using PBE0, a hybrid functional with a quarter of exact exchange, with spin. DFT starts from a learned potential's guess (PET-MAD or PET-OMat) where that lies near the starting structure, and from the starting structure too where the guess goes far. A few collinear magnetic orders are tried wherever a moment survives, and the relaxation keeps the starting symmetry unless such an order lowers it. All this is at 0 K, for perfectly ordered crystals, without zero-point energy, spin–orbit coupling, a Hubbard U or long-range dispersion forces. Here r²SCAN relaxes each crystal first and searches its magnetic orders. PBE0 then relaxes it again on a coarser k-mesh, and its energy is corrected to the usual mesh by the change that r²SCAN shows between the two. In HSE06, where we tested it, that leaves an error of about 2 meV per atom in an insulator, and up to 20 in a metal. Where both functionals give a crystal no moments and a gap of over 0.15 eV, and r²SCAN shows that the coarser mesh displaces its structure, that is corrected in the same way."}, "values": {"volume_Å3_per_atom": 12.08, "density_g_per_cm3": 6.11, "formation_energy_eV_per_atom": -2.099, "band_gap_eV": 4.43, "least_direct_gap_eV": 4.49, "magnetic_order": "antiferromagnetic", "net_spin_moment_μB_per_formula_unit": 0.0, "largest_atomic_spin_moment_μB": 6.85}, "structure": {"cell": {"a": 7.94, "b": 15.75, "c": 3.533, "beta": 100.27}, "sites": [["Gd", "2a", 0.0024, 0, -0.0024], ["Cd", "4b", 0.1442, 0.3873, 0.3335], ["Cd", "4b", 0.2684, 0.1834, 0.6425], ["B", "2a", 0.3755, 0, 0.7071], ["B", "4b", 0.457, 0.303, 0.0899], ["O", "2a", 0.2012, 0, 0.5905], ["O", "2a", 0.8229, 0, 0.4225], ["O", "4b", 0.0956, 0.144, 0.0792], ["O", "4b", 0.2978, 0.325, 0.8934], ["O", "4b", 0.4615, 0.076, 0.7649], ["O", "4b", 0.4773, 0.2308, 0.3079]], "relaxed_in": "PBE0", "starting_structure": "a measured one from the Crystallography Open Database", "before_relaxation": {"space_group": "Cm", "cell": {"a": 7.992, "b": 15.777, "c": 3.494, "beta": 100.22}, "sites": [["Gd", "2a", 0, 0, 0], ["Cd", "4b", 0.1487, 0.3878, 0.3389], ["Cd", "4b", 0.2664, 0.1782, 0.6449], ["B", "2a", 0.3818, 0, 0.7086], ["B", "4b", 0.4558, 0.3014, 0.0906], ["O", "2a", 0.2108, 0, 0.5966], ["O", "2a", 0.8248, 0, 0.4146], ["O", "4b", 0.094, 0.1472, 0.0786], ["O", "4b", 0.2939, 0.3209, 0.8846], ["O", "4b", 0.4627, 0.0771, 0.7616], ["O", "4b", 0.4752, 0.2303, 0.2996]]}}, "measured": ["Measured at an unlisted temperature: a = 7.992 Å, b = 15.777 Å, c = 3.494 Å and β = 100.22° (Zou et al., Journal of Materials Chemistry, 2012; COD 7208618). The relaxed volume is 0.3% larger. In the measured cell, the relaxed fractional coordinates put every atom within 0.09 Å of its measured place."], "notes_on_the_results": {"notes": ["Relaxed GdCd₄O(BO₃)₃: space group Cm, 18 atoms in the primitive cell, 12.08 Å³ per atom, 6.11 g/cm³", "Neighbours: Gd has 6 O at 2.25 to 2.39 Å [GdO₆ octahedron, angles 76 to 104°; 2 more O at 3.19 Å]. Cd1 has 6 O at 2.26 to 2.36 Å [CdO₆ octahedron, angles 79 to 102°]. Cd2 has 7 O (5 at 2.27 to 2.40 and 2 at 2.73 to 2.75 Å) [1 more O at 2.94 Å]. B1 and B2 have 3 O at 1.37 to 1.39 Å. O1 has 1 B at 1.37 Å and 2 Gd at 2.32 and 2.39 Å. O2 has 2 Gd at 2.25 and 2.26 Å and 2 Cd at 2.26 Å. O3 has 1 B at 1.39 Å, 2 Cd at 2.29 and 2.32 Å and 1 Gd at 2.39 Å. O4 and O5 have 1 B at 1.37 to 1.38 Å and 3 Cd at 2.27 to 2.40 Å. O6 has 1 B at 1.37 Å and 4 Cd (2 at 2.28 to 2.33 and 2 at 2.73 to 2.75 Å). The shortest Cd–B distance is 2.73 Å, Cd–Cd 3.48 Å, Gd–Gd 3.53 Å and Gd–Cd 3.72 Å.", "Formation energy: −2.099 eV per atom, from ferromagnetic hcp Gd (space group P6_3/mmc), hcp Cd (space group P6_3/mmc), α-rhombohedral B (space group R-3m) and O₂ molecules.", "Magnetism: antiferromagnetic, with no net moment. Spins are opposed in all of the Gd–Gd pairs at 3.53 Å. The spins form alternating (001) layers, 3.5 Å apart. The moments within atomic spheres, whose radii are about 0.4 of each atom's shortest bond and so grow with it, are Gd ±6.85 μB. r²SCAN searched the magnetic orders from six collinear starts, and its best with opposed spins was then relaxed in PBE0, as were parallel spins. In PBE0 it lies 1.3 meV per Gd below them. In r²SCAN itself, the best order with opposed spins lies 2.2 meV per Gd below parallel spins.", "r²SCAN had relaxed the crystal to 12.03 Å³ per atom.", "Band gap (PBE0): 4.43 eV, indirect. The least direct gap is 4.49 eV. That is in the zone of the magnetic cell, which is twice as large as the crystal's primitive cell and folds its bands. On this structure r²SCAN's gap is 2.61 eV, and its least direct gap is 2.70 eV."]}, "run_times": {"this_calculation": ["r²SCAN single point, 6 runs (spin-polarised): from 10 s (18 atoms, 24 k-points) to 35 s (18 atoms, 48 k-points, light settings) on 4 vCPUs (AMD EPYC), summing to 1.8 min.", "r²SCAN single point, 9 runs (spin-polarised): from 9 s (36 atoms, 16 k-points, light settings) to 48 s (36 atoms, 96 k-points) on 16 vCPUs, summing to 3.4 min.", "r²SCAN relaxation (18 atoms, 48 k-points, spin-polarised, 6 steps): 37 s on 16 vCPUs (AMD EPYC).", "PBE0 single point, 2 runs (spin-polarised): 61 s (18 atoms, 24 k-points) and 72 s (36 atoms, 12 k-points) on 16 vCPUs.", "PBEsol+U single point, 2 runs (spin-polarised): 7 s (18 atoms, 10 k-points) and 11 s (36 atoms, 6 k-points) on 4 vCPUs (AMD EPYC).", "PBE0 single point, 2 runs (spin-polarised): 2.6 min (18 atoms, 24 k-points) and 5.3 min (36 atoms, 12 k-points) on 16 vCPUs.", "PBE0 relaxation, 2 runs (spin-polarised): 2.0 min (18 atoms, 24 k-points, 5 steps) and 5.5 min (36 atoms, 12 k-points, 6 steps) on 16 vCPUs (Intel Xeon).", "r²SCAN single point with band energies, 3 runs (36 atoms, 96 k-points, spin-polarised): from 59 s (bands at 21 k-points) to 1.9 min (bands at 80 k-points) on 16 vCPUs (Intel Xeon), summing to 4.0 min.", "PBE0 single point with band energies (36 atoms, 3×3×3 k-mesh, bands at 1 k-point, spin-polarised): 82 s on 32 vCPUs (Intel Xeon).", "Together these used 7.7 vCPU-hours."]}}